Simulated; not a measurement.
{"formula": "Nb2AlC", "space_group": "P6_3/mmc", "property": "relaxed structure and ground state", "method": {"name": "RPBE", "program": "dft", "in_general": "The crystal is relaxed with density functional theory in a plane-wave PAW code, using RPBE, a GGA functional, with spin. DFT starts from a learned potential's guess (PET-MAD or PET-OMat) where that lies near the starting structure, and from the starting structure too where the guess goes far. A few collinear magnetic orders are tried wherever a moment survives, and the relaxation keeps the starting symmetry unless such an order lowers it. All this is at 0 K, for perfectly ordered crystals, without zero-point energy, spin–orbit coupling, a Hubbard U or long-range dispersion forces."}, "structure": {"cell": {"a": 3.133, "c": 14.018}, "sites": [["Nb", "4f", "1/3", "2/3", 0.5886], ["Al", "2c", "1/3", "2/3", 0.25], ["C", "2a", 0, 0, 0]], "relaxed_in": "RPBE", "starting_structure": "a calculated one from the Materials Project", "before_relaxation": {"space_group": "P6_3/mmc", "cell": {"a": 3.123, "c": 13.938}, "sites": [["Nb", "4f", "1/3", "2/3", 0.5897], ["Al", "2c", "1/3", "2/3", 0.25], ["C", "2a", 0, 0, 0]]}}, "values": {"volume_Å3_per_atom": 14.9, "density_g_per_cm3": 6.26, "formation_energy_eV_per_atom": -0.526, "band_gap_eV": 0.0, "magnetic_order": "none"}, "notes_on_the_results": {"notes": ["Relaxed Nb₂AlC: space group P6_3/mmc, 8 atoms in the primitive cell, 14.90 Å³ per atom, 6.26 g/cm³", "Neighbours: Nb has 3 C at 2.19 Å, 3 Al at 2.90 Å and 9 Nb (3 at 3.07 and 6 at 3.13 Å). Al has 6 Nb at 2.90 Å and 6 Al at 3.13 Å [anticuboctahedron]. C has 6 Nb at 2.19 Å [CNb₆ octahedron].", "Formation energy: −0.526 eV per atom, from bcc Nb (space group Im-3m), fcc Al (space group Fm-3m) and graphite (space group P6_3/mmc).", "Magnetism: no moments. No lower state came from starting with parallel spins.", "Band gap (RPBE): none, so it is a metal. The density of states at the Fermi level, averaged over about 0.1 eV, is 0.44 per eV per atom."]}, "run_times": {"this_calculation": ["RPBE single point, 5 runs (8 atoms): from 8 s (128 k-points, spin-polarised) to 17 s (363 k-points, spin-polarised, light settings) on 4 vCPUs (Intel Xeon), summing to 60 s.", "RPBE relaxation, 2 runs (8 atoms): 14 s (1,024 k-points, 4 steps) and 16 s (432 k-points, 6 steps) on 4 vCPUs (Intel Xeon).", "RPBE single point with band energies (8 atoms, 507 k-points, bands at 164 k-points): 12 s on 4 vCPUs (Intel Xeon).", "Together these used 6.8 vCPU-minutes."]}}